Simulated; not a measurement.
{"formula": "KNdSiS4", "space_group": "P2_1", "property": "lattice thermal conductivity", "of": {"temperature_K": 300}, "method": {"name": "the phonons' Boltzmann equation with three-phonon, four-phonon and isotope scattering, and wave-like tunnelling between branches, on forces from r²SCAN+rVV10", "program": "Our DFT code, phono3py 4.13 and FourPhonon 1.3, with our own scripts for the force constants", "known_error": "In our test of r²SCAN near 300 K on 44 crystals that are bonded in three dimensions, it lay typically 13% above single crystals' measured values and 50% above polycrystals', and one in ten was off by a factor of 2."}, "notes": ["The crystal is taken as perfectly ordered, and any mixing of its elements on one kind of site, as in a solid solution, would usually lower the conductivity, and greatly if their masses differ widely.", "The conductivity is a mean over directions, for the perfect lattice as it is at 0 K, whether or not that survives to this temperature.", "The force constants were fitted to the forces in 142 randomly displaced supercells, with Born charges found by perturbation theory in our DFT code with r²SCAN.", "The strongest bonds set the cubic forces' share, which says little of a loosely held atom.", "The carriers' medians are weighted by the heat that each mode carries, and that of the free path needn't be the product of the other two. These medians follow whichever modes still carry the heat, so more scattering can raise them.", "Branches are counted from the lowest at each wavevector.", "The phonons' mesh has 567 wavevectors, and a listed mode's share of the heat is that of all its equivalent wavevectors together. The modes nearest Γ also stand for the longer waves that the mesh misses, so their shares, and those of the lowest frequencies, depend on the mesh.", "Tunnelling between branches is in the conductivity, and is left out of the shares of the heat and of the medians.", "The 4f levels of Nd, which scatter phonons and hold heat in a real crystal, are left out.", "An element's sites are numbered in the order in which the structure lists them.", "Wavevectors q are in the reciprocal axes of the conventional cell.", "Our tests of these vibrations against measurement had no crystal with a partly filled 4f shell in the core.", "The remaining notes are on the crystal's structure and ground state.", "Nd is calculated as trivalent, with its 4f electrons held in the core, so their moment and levels are left out. Its PAW file is pslibrary's, regenerated with an added f projector that was set by agreement with VASP.", "The gap in r²SCAN+rVV10 is usually too narrow, but the 4f levels that are left out, above all Pr's and Tb's, can really lie inside a wide gap, and make the real one narrower still."], "values": {"conductivity_W_per_m_K": 1.0, "conductivity_by_axis_W_per_m_K": {"a": 1.1, "b": 1.2, "c": 0.73}, "principal_conductivities_W_per_m_K": [0.65, 1.1, 1.2], "isotopically_pure_conductivity_W_per_m_K": 1.0, "conductivity_in_100_nm_grains_W_per_m_K": 0.81, "conductivity_by_axis_within_one_100_nm_grain_W_per_m_K": {"a": 0.9, "b": 1.0, "c": 0.55}, "frequency_below_which_heat_is_carried_in_100_nm_grains_cm-1": {"50%": 40, "90%": 183}, "percent_of_heat_by_the_lowest_three_branches_in_100_nm_grains": 75, "lattice_thermal_diffusivity_mm2_per_s": 0.69, "isochoric_heat_capacity_MJ_per_m3_K": 1.47, "heat_carriers": {"median_free_path_nm": 16, "median_speed_km_per_s": 2.1, "median_lifetime_ps": 7.1, "percent_of_heat_capacity_that_carries_half_the_heat": 0.73}, "frequency_below_which_heat_is_carried_cm-1": {"50%": 32, "90%": 158}, "percent_of_heat_by_frequency_cm-1": {"0 to 50": 73, "50 to 100": 14, "100 to 150": 3, "150 to 200": 4, "200 to 250": 1, "250 to 300": 2, "over 300": 3}, "percent_of_heat_by_branch": {"1": 29, "2": 26, "3": 26, "4": 2, "5": 0, "6": 1, "7 to 42": 16}, "modes_that_carry_the_most_heat": [{"branch": 3, "at": "q = (1/9, 0, 0)", "equivalent_wavevectors": 2, "frequency_cm-1": 25, "speed_km_per_s": 4.4, "lifetime_ps": 30, "percent_of_heat": 4.9}, {"branch": 3, "at": "q = (0, 1/9, 0)", "equivalent_wavevectors": 2, "frequency_cm-1": 24, "speed_km_per_s": 4.0, "lifetime_ps": 23, "percent_of_heat": 3.2}, {"branch": 3, "at": "q = (0, 1/9, 1/7)", "equivalent_wavevectors": 4, "frequency_cm-1": 28, "speed_km_per_s": 3.3, "lifetime_ps": 12, "percent_of_heat": 1.9}, {"branch": 1, "at": "q = (1/9, 1/9, 0)", "equivalent_wavevectors": 4, "frequency_cm-1": 17, "speed_km_per_s": 2.2, "lifetime_ps": 26, "percent_of_heat": 1.9}, {"branch": 2, "at": "q = (1/9, 1/9, 0)", "equivalent_wavevectors": 4, "frequency_cm-1": 21, "speed_km_per_s": 2.6, "lifetime_ps": 19, "percent_of_heat": 1.9}, {"branch": 2, "at": "q = (1/9, 0, 0)", "equivalent_wavevectors": 2, "frequency_cm-1": 14, "speed_km_per_s": 2.8, "lifetime_ps": 27, "percent_of_heat": 1.8}, {"branch": 3, "at": "q = (0, 0, 1/7)", "equivalent_wavevectors": 2, "frequency_cm-1": 21, "speed_km_per_s": 3.4, "lifetime_ps": 18, "percent_of_heat": 1.8}, {"branch": 3, "at": "q = (1/9, 1/9, 0)", "equivalent_wavevectors": 4, "frequency_cm-1": 32, "speed_km_per_s": 3.8, "lifetime_ps": 8.1, "percent_of_heat": 1.7}], "heat_capacity_weighted_anharmonic_linewidth_percent_of_frequency": 2.9, "cubic_forces_at_classical_thermal_displacements_percent_of_harmonic": 18, "four_phonon_percent_of_heat_carrying_phonons_scattering": 8, "tunnelling_percent_of_conductivity": 12}, "structure": {"cell": {"a": 6.491, "b": 6.612, "c": 8.554, "beta": 107.76}, "sites": [["K", "2a", 0.2244, 0, 0.433], ["Nd", "2a", 0.2708, 0.0147, 0.9488], ["Si", "2a", 0.2849, 0.487, 0.1857], ["S", "2a", 0.0904, 0.4865, 0.3411], ["S", "2a", 0.0971, 0.4497, 0.9353], ["S", "2a", 0.4817, 0.7502, 0.2187], ["S", "2a", 0.4829, 0.75, 0.7674]], "relaxed_in": "r²SCAN+rVV10", "starting_structure": "a calculated one from the Open Quantum Materials Database"}, "ground_state": {"method": "r²SCAN+rVV10", "program": "our DFT code", "energy_above_hull_meV_per_atom": 0, "magnetic_order_without_4f_moments": "none"}, "notes_on_the_results": {"notes": ["The direction of the lowest principal value lies 6° from the normal to a and b.", "The conductivity would be 8% higher without four-phonon scattering, and unchanged in the relaxation-time approximation.", "Our own correction for the longest sound waves, which phono3py's mesh samples poorly, gives 13% of the conductivity.", "The grains' walls are taken to scatter every phonon. The conductivity in grains includes 0.12 W/(m K) of tunnelling, which was calculated again with the walls' scattering added to the modes' widths. The values by axis within one grain include tunnelling.", "Tunnelling isn't calculated again for the mean values without four-phonon scattering and with one isotope of each element, but is held at 0.12 W/(m K).", "By the fitted force constants, the lowest optical mode at Γ is 75 cm⁻¹, with 61% of its kinetic energy on K, 27% on Nd and 11% on S; and the lowest mode of the waves that double the cell, at q = (0, 0, 1/2), is 27 cm⁻¹, moving the atoms mostly along b, with 51% of its kinetic energy on Nd and 37% on S (10% on S2). Under 40 cm⁻¹ the fit can be off by tens of cm⁻¹, and can hide a weak instability. A mode can be low because its atoms are heavy, so these shares needn't show which atom is held most loosely.", "A separate calculation of its harmonic spectrum, by frozen waves, found no imaginary mode at its own wavevectors."]}, "run_times": {"this_property": ["Drawing of randomly displaced supercells: 3 s on 4 vCPUs (AMD EPYC).", "Our DFT code, r²SCAN+rVV10 single point, 146 runs: from 8 s (42 atoms, 6 k-points) to 29 s (70 atoms, 12 k-points) on 16 vCPUs (AMD EPYC), summing to 35 min.", "Our DFT code, r²SCAN DFPT permittivity and Born charges with their ground state (14 atoms, 24 k-points, 32-point k-mesh for the field's response in a reduced basis, 6×6×6 k-mesh for the sum of the electric susceptibility): 86 s on 16 vCPUs (AMD EPYC).", "phono3py and FourPhonon, phonon Boltzmann transport with three-phonon scattering and randomly sampled four-phonon processes, after a fit of force constants to given forces (14 atoms, 567 three-phonon q-points): 6.5 min on 16 vCPUs (AMD EPYC).", "Together these used 12 vCPU-hours."]}}